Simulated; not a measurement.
{"formula": "PbGa2HfCl8", "space_group": "P2/m", "property": "orbital make-up of the electronic states", "method": {"name": "r²SCAN+rVV10, with Löwdin's projections of the states", "program": "our DFT code", "known_error": "In our tests on 61 crystals, our DFT code and VASP agreed within 0.05 eV on a centre and 1 point on a share nine times in ten, but another choice of orbitals often changes a share by 10 to 60% of itself, and typically moves a centre by 0.1 eV, or by 0.3 for an early metal's d and 0.7 for a metal's p."}, "notes": ["Our DFT code projects the states on free atoms' orbitals, made orthogonal by Löwdin's method, and our own script averages over energy, so counts and shares are approximate.", "A shell's centre is the mean energy of the middle 80% of its filled states, over all its element's atoms, and its marks are the means around their 10% and 90% points. Its count includes its share of the bonds, so a formally empty shell has one too.", "Energies are from the valence-band top, and states are counted down to −17 eV. A shell may have gaps between its marks, so its centre is a mean and needn't be a level. Weight in a distant band can pull a mark far out, and the centre too.", "The shares of the highest filled and the lowest empty state are means over any states that are degenerate with them. Those within 0.3 eV can differ, since a flatter band nearby can outweigh that state.", "The rest of the states lies in shells that aren't named, such as most elements' outer s, or in no orbital, as between the atoms. Most metals' empty p shells aren't projected on, so their neighbours' counts and shares take in part of that weight.", "These states are calculated without spin–orbit coupling, which would split Hf 5d and Pb 6p.", "The remaining notes are on the crystal's structure and ground state.", "The gap of a halide in r²SCAN+rVV10 is typically 25 to 35% too narrow, by our tests.", "With spin–orbit coupling a gap in r²SCAN+rVV10 is usually too narrow, so it needn't be nearer the real one than the gap without."], "structure": {"cell": {"a": 6.758, "b": 8.192, "c": 6.412, "beta": 93.71}, "sites": [["Pb", "1a", 0, 0, 0], ["Ga", "2l", 0.5, 0.248, 0.5], ["Hf", "1b", 0, 0.5, 0], ["Cl", "2m", 0.2523, 0, 0.3747], ["Cl", "2n", 0.1834, 0.5, 0.3333], ["Cl", "4o", 0.2247, 0.2847, 0.8779]], "relaxed_in": "r²SCAN+rVV10", "starting_structure": "a calculated one from the Alexandria database"}, "values": {"filled_shells": {"Pb 6s": {"electrons_per_atom": 2.0, "centre_eV": -6.93, "lower_mark_eV": -8.3, "upper_mark_eV": -1.6}, "Pb 6p": {"electrons_per_atom": 1.2, "centre_eV": null, "lower_mark_eV": null, "upper_mark_eV": -2.3}, "Ga 4s": {"electrons_per_atom": 1.9, "centre_eV": -2.55, "lower_mark_eV": -5.1, "upper_mark_eV": -0.2}, "Ga 4p": {"electrons_per_atom": 0.8, "centre_eV": null, "lower_mark_eV": null, "upper_mark_eV": -1.5}, "Hf 5d": {"electrons_per_atom": 2.4, "centre_eV": null, "lower_mark_eV": null, "upper_mark_eV": -2.5}, "Cl 3p": {"electrons_per_atom": 5.4, "centre_eV": -2.89, "lower_mark_eV": -4.5, "upper_mark_eV": -1.5}}, "shares_within_0.3_eV_of_the_valence_band_top_percent": {"Cl 3p": 48, "Ga 4s": 44, "Ga 4p": 3, "Hf 5d": 1, "the rest": 2}, "shares_within_0.3_eV_of_the_conduction_band_bottom_percent": {"Hf 5d": 72, "Cl 3p": 9, "Ga 4p": 9, "Pb 6p": 6, "the rest": 4}, "shares_of_the_highest_filled_state_percent": {"Cl 3p": 54, "Ga 4s": 41, "Ga 4p": 3, "the rest": 2}, "shares_of_the_lowest_empty_state_percent": {"Hf 5d": 73, "Ga 4p": 13, "Pb 6p": 6, "Cl 3p": 5, "the rest": 3}}, "ground_state": {"method": "r²SCAN+rVV10", "program": "our DFT code", "energy_above_hull_meV_per_atom": 99, "magnetic_order": "none"}, "notes_on_the_results": {"notes": ["Part of Pb 6p lies far down, among the s bands, which pull its lower mark down to −15.2 eV, and can pull its centre too, which comes out at −5.27 eV, so neither is given as a value.", "Part of Ga 4p lies far down, among the s bands, which pull its lower mark down to −15.0 eV, and can pull its centre too, which comes out at −5.27 eV, so neither is given as a value.", "Part of Hf 5d lies far down, among the s bands, which pull its lower mark down to −15.0 eV, and can pull its centre too, which comes out at −5.01 eV, so neither is given as a value."]}, "run_times": {"this_property": ["Our DFT code, r²SCAN+rVV10 single point with density of states (12 atoms, 48 k-points, 567-point k-mesh for the density of states): 61 s on 16 vCPUs (Intel Xeon)."]}}